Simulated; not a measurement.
{"molecule": "Ru(Me-amd)(CO)2", "what": "The cross section and rate for the ionisation of dicarbonyl(N,N'-dimethylacetamidinato)ruthenium by electrons, with its polarisability, in the gas", "formula": "C6H9N2O2Ru", "ligands": {"Me-amd": "N,N'-dimethylacetamidinato", "CO": "carbonyl"}, "about": "Each species is calculated as one molecule in vacuum, in its lowest form found. Molecules are chosen to fill series, and some have never been made.", "series": ["The ions of M(Me-amd)(CO)2, in the gas", "The ions of Ru(CO)2X, in the gas", "The ions of Ru(Me-amd)ₙ(CO)2, in the gas", "The ions of Ru(Me-amd)(CO)ₙ, in the gas"], "method": {"structure": "The lowest form found of the neutral, a doublet, from starts that the learned potential OrbMol-v2 proposed. It was relaxed in ωB97X-D3(BJ), in PySCF.", "cross_section": "The binary-encounter-Bethe (BEB) model of Kim and Rudd (Phys. Rev. A 50, 3954), a formula with no fitted constant, on the binding and kinetic energies of Hartree–Fock orbitals from PySCF 2.15.1. Those are in def2-TZVP. The level with the largest share (99%) of the orbital that ωB97X-D3(BJ)'s ion lacks is moved to ωB97M-V's vertical ionisation energy, as is any that lies above that, and the others keep Hartree–Fock's energies, which are often too deep. The rates depend strongly on those levels, so they're rougher than the peak. It's the total over all the ions that a collision gives, but leaves out excitation followed by autoionisation. Orbitals of like energies are listed together. Atoms beyond Ne have that basis uncontracted, and SBKJC core potentials, after Huo and Kim (Chem. Phys. Lett. 319, 576). Ionisation from those cores is left out.", "on_G₀W₀'s_levels": "The same sum, on ωB97X-D3(BJ)'s orbitals in that basis, with their binding energies from PySCF's G₀W₀ (density-fitted, by analytic continuation), and with no level moved. Each estimates a band of the photoelectron spectrum, without spin–orbit coupling, though beyond about 20 eV a real band often breaks up into satellites. Levels that DFT puts deeper than 40 eV only keep DFT's energies, and are marked so. A level's make-up is Löwdin's, in the free atoms' orbitals. Each spin has levels of its own, which only roughly stand for the ion's multiplets.", "dipole_and_polarisability": "ωB97M-V without its VV10 term, in PySCF, with all electrons in x2c-TZVPPall and diffuse functions. The polarisability is the electronic part alone, from the dipole in small static fields."}, "checks_against_measurements": ["On 1 measured peak cross section of a transition metal's compound, BEB on Hartree–Fock's levels is off by 0.30 Å² (2.0%), but that is too few to judge. BEB on G₀W₀'s levels is off by 9.7%.", "The rates, and the cross sections away from the peak, aren't checked.", "On 23 measured first photoelectron bands of transition metals' compounds (mostly closed shells), G₀W₀ is off by a mean of 0.25 eV (2.6%) and at most 0.7 eV, which passes the limit of 5% that was set beforehand. Their deeper levels aren't checked.", "On 16 measured polarisabilities (of hydrides, halides, three metallocenes and OsO4), ωB97M-V is off by a mean of 0.31 Å³ (3.6%), which passes the limit of 6% that was set beforehand, as do its trends. It had no case like this one, so this counts as unchecked."], "vertical_ionisation_energy_eV": {"ωB97M-V": 7.29, "PBE0-D3(BJ)": 7.21, "r²SCAN-D4": 7.15, "B2GP-PLYP-D3(BJ)": 7.53}, "Hartree–Fock_orbitals_[binding_eV,kinetic_eV,electrons]": [[8.2, 49.7, 2, "moved to the ionisation energy"], [9.6, 61.0, 1], [10.2, 57.4, 3], [10.6, 58.8, 1], [11.1, 62.0, 2], [11.3, 47.6, 1], [11.7, 53.9, 1], [12.2, 44.4, 2], [12.9, 36.3, 2], [14.6, 38.6, 2], [15.0, 31.6, 2], [15.4, 28.4, 4], [15.8, 26.9, 2], [16.7, 53.8, 2], [17.0, 30.2, 1], [17.0, 35.9, 1], [17.2, 50.4, 7], [17.3, 44.0, 3], [17.9, 35.5, 2], [18.1, 42.8, 2], [19.4, 42.8, 2], [21.6, 67.9, 4], [23.8, 41.7, 2], [26.0, 37.7, 2], [27.2, 38.5, 2], [31.1, 49.9, 2], [34.3, 49.2, 2], [40.5, 77.2, 4], [57.8, 60.7, 1], [59.1, 59.4, 2], [60.8, 59.6, 3], [86.2, 37.2, 1], [88.0, 37.1, 1], [307.4, 436.0, 12], [422.4, 601.8, 4], [561.6, 794.4, 4]], "BEB_cross_section_Å²": {"8 eV": 0.143, "10 eV": 0.58, "12 eV": 1.44, "15 eV": 3.29, "20 eV": 7.68, "30 eV": 15.2, "50 eV": 22.0, "70 eV": 23.9, "100 eV": 23.9, "200 eV": 19.7, "500 eV": 12.0, "1000 eV": 7.34}, "its_peak": {"eV": 82, "Å²": 24.2}, "BEB_rate_coefficient_for_Maxwellian_electrons_m³_per_s": {"kT = 2 eV": {"value": 8.6e-16, "with_the_methods'_highest_and_lowest_ionisation_energies": [7.8e-16, 9.2e-16]}, "kT = 3 eV": {"value": 5.3e-15, "with_the_methods'_highest_and_lowest_ionisation_energies": [5e-15, 5.5e-15]}, "kT = 5 eV": {"value": 3.1e-14, "with_the_methods'_highest_and_lowest_ionisation_energies": [3e-14, 3.1e-14]}, "kT = 10 eV": {"value": 1.6e-13, "with_the_methods'_highest_and_lowest_ionisation_energies": [1.5e-13, 1.6e-13]}}, "on_G₀W₀'s_levels": {"G₀W₀_levels_[binding_eV,kinetic_eV,electrons,make-up]": [[7.5, 53.1, 2, "68% N 2p"], [8.3, 61.8, 1, "70% Ru 4d"], [8.6, 55.3, 1, "63% Ru 4d"], [8.7, 61.8, 1, "71% Ru 4d"], [9.0, 59.1, 2, "68% Ru 4d"], [9.4, 60.9, 2, "72% Ru 4d"], [10.2, 50.8, 2, "48% N 2p, 21% C 2p"], [11.0, 46.1, 2, "48% N 2p"], [11.9, 36.0, 2, "38% C 2p, 29% N 2p"], [13.6, 38.8, 2, "52% C 2p, 23% H 1s"], [14.1, 33.5, 2, "53% C 2p, 32% H 1s"], [14.5, 29.5, 4, "57% C 2p, 32% H 1s"], [14.8, 27.9, 2, "54% C 2p, 30% H 1s"], [15.1, 50.7, 2, "33% C 2p, 28% O 2p"], [15.1, 53.9, 5, "56% O 2p, 27% C 2p"], [15.4, 51.3, 5, "52% O 2p, 32% C 2p"], [15.7, 27.5, 2, "54% C 2p, 21% N 2p"], [16.3, 36.9, 4, "44% C 2p, 24% N 2p"], [17.4, 44.4, 2, "35% C 2p"], [18.5, 66.1, 4, "43% O 2p, 24% C 2s"], [21.2, 43.3, 2, "31% C 2s, 30% H 1s"], [23.0, 38.7, 2, "39% C 2s, 25% H 1s"], [23.9, 39.8, 2, "50% C 2s, 26% H 1s"], [26.5, 50.7, 2, "43% N 2s, 24% C 2p"], [29.1, 50.0, 2, "41% N 2s, 33% C 2s"], [34.1, 78.3, 4, "57% O 2s"], [52.6, 60.2, 3, "98% Ru 4p", "DFT's"], [53.4, 60.1, 3, "98% Ru 4p", "DFT's"], [76.5, 37.5, 2, "95% Ru 4s", "DFT's"], [281.2, 435.5, 12, "99% C 1s", "DFT's"], [391.7, 601.3, 4, "100% N 1s", "DFT's"], [524.7, 793.7, 4, "100% O 1s", "DFT's"]], "BEB_cross_section_Å²": {"8 eV": 0.0905, "10 eV": 0.924, "12 eV": 2.34, "15 eV": 4.8, "20 eV": 10.7, "30 eV": 19.3, "50 eV": 26.6, "70 eV": 28.4, "100 eV": 28.0, "200 eV": 22.7, "500 eV": 13.6, "1000 eV": 8.33}, "its_peak": {"eV": 78, "Å²": 28.5}, "BEB_rate_coefficient_for_Maxwellian_electrons_m³_per_s": {"kT = 2 eV": 1.2e-15, "kT = 3 eV": 7.7e-15, "kT = 5 eV": 4.2e-14, "kT = 10 eV": 2e-13}, "agreement": "Its first level, at 7.44 eV, is 2% above ωB97M-V's vertical ionisation energy. Its peak is 18% above that on Hartree–Fock's levels, and its rate at kT = 3 eV is 44% above theirs."}, "in_ωB97M-V": {"dipole_moment_D": 4.0, "mean_polarisability_Å³": 19.7}, "atoms_in_ωB97X-D3(BJ)_Å": "Ru 0.000 0.000 0.000; C -2.722 1.605 -1.096; N -1.380 1.082 -1.174; C -0.819 0.683 -2.312; C -1.452 0.874 -3.663; N 0.339 0.080 -2.081; C 1.159 -0.536 -3.097; H -3.495 0.831 -1.268; H -2.890 2.021 -0.092; H -2.895 2.419 -1.822; H -0.787 0.555 -4.475; H -1.714 1.932 -3.811; H -2.385 0.292 -3.723; H 0.677 -1.414 -3.566; H 1.434 0.172 -3.900; H 2.095 -0.883 -2.636; C 1.436 -1.035 0.626; O 2.324 -1.674 0.975; C -0.711 0.144 1.732; O -1.176 0.239 2.777", "run_times": ["ωB97X-D3(BJ) relaxations of a neutral species, with its vibrations, and its single points in four functionals and with spin–orbit coupling, and its ions at that structure, its Hartree–Fock orbitals and its dipole in small fields, in PySCF (20 atoms): 2,000 s on 16 vCPUs (Intel Xeon).", "ωB97X-D3(BJ) single points of a neutral and its cation, with the neutral's Hartree–Fock orbitals and G0W0 levels, in PySCF (20 atoms): 425 s on 16 vCPUs (Intel Xeon)."]}